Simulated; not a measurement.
{"material": "amorphous Zr₇₂Ti₁₈N₁₀", "nominal_atomic_percent": {"N": 10.0, "Ti": 18.0, "Zr": 72.0}, "how_its_cells_were_made": "The learned potential PET-MAD-S 1.6 cooled 6 melts of about 100 atoms (starting temperature 3200 to 3400 K) at 73 to 680 K/ps, with its pressure corrected to DFT's, to 45% of their starting temperature, and then to 300 K in a few ps. VASP, in r²SCAN at one k-point, without spin, then relaxed each glass's atoms and volume at 0 K. Springs keep nitrogen atoms from pairing while a cell is hot, so a real melt might lose that nitrogen as gas. So fast a quench leaves more disorder than a real glass has, and the composition may really crystallise or unmix.", "cells": 6, "density": {"method": "The volume that VASP's r²SCAN gave after the learned potential's quench.", "known_error": "Against 31 measured amorphous metals it was 3% high on average, and its root-mean-square error in a change was 9%.", "g_per_cm3": 6.15}, "resistivity": {"method": "Calculated by the Kubo–Greenwood formula, in r²SCAN without spin, by our plane-wave PAW DFT code, at 500 eV on a shifted 3×3×3 mesh. The formula's delta function is broadened to a half-width of 0.1 eV at 1/e of its height. The cells' conductivities are averaged over the axes and then over the cells. The structure is VASP's relaxed one, with no thermal motion, so the temperature enters only by the Fermi function. Spin–orbit coupling, localisation beyond the cell, and a real sample's impurities, voids and surfaces are left out.", "known_error": "It narrowly missed our bar on 93 measured amorphous metals with under 40% of Mn, Fe and Co. It was about 10% low on average, and the root-mean-square error of the logarithm was 26% (32% among films), against 53% for one constant. By a split made afterwards, the 71 that are based on transition metals give 21% against 28%, with 83% of clearly different pairs in the right order, where our bar is 85%. All ten that measure over 300 µΩ cm came out at 0.4 to 0.7 of that. Only one of the 93 held nitrogen, and none was a boride or phosphide of an early transition metal.", "numerical_tests": "In tests on other cells, a 4×4×4 mesh moved seven resistivities by −2 to +7%. In PBEsol, 200 atoms moved three glasses' by about 1%, and raised a better conductor's by 19%. Our own sum on VASP's matrix elements agreed within 3% in three cells, in r²SCAN and PBEsol.", "cautions": ["Some of these results are doubtful; see the notes after them."], "at_300_k_microohm_cm": 177.0, "its_standard_error_over_the_cells": 1.0, "by_cell_microohm_cm": {"1": 176.0, "2": 173.0, "3": 181.0, "4": 174.0, "5": 178.0, "6": 177.0}, "at_other_broadenings_microohm_cm": {"0.05 eV": 179.0, "0.2 eV": 171.0, "0.4 eV": 162.0}, "notes_on_the_results": {"cautions": ["In cell 3, Bragg reflections are stronger than in most of our glasses, and such partial order can lower the resistivity.", "In cell 2, the program found no broadening at which the conductivity is level at 300 K.", "Among the checked alloys that were calculated at 100 to 200 µΩ cm, one constant did as well as this method (22%), so a small difference from another such alloy may not be real."]}}, "thermal_conductivity": {"method": "The electrons' part is from the same Kubo–Greenwood sums, in r²SCAN without spin, by our plane-wave PAW DFT code. The vibrations' part is by the harmonic theory of Allen and Feldman, in r²SCAN without spin, by our plane-wave PAW DFT code. That relaxed the atoms of cells 1 and 2 again, and found the force constants by perturbation theory, at 500 eV and Γ with the levels smeared by 0.2 eV. They were interpolated to 4×4×4 wavevectors, and the theory's delta function was given a standard deviation of 0.51 meV. The structure is frozen at every temperature. Anharmonicity and the long free paths of sound waves are left out.", "known_error": "It failed our check on 17 totals from laboratories, with a root-mean-square error of the logarithm of 44%, against 42% for a guess from one resistivity for all. Without one paper's three Fe–Sn films, whose values are indirect, those are 27 and 39%. By a split made afterwards, the seven non-magnetic ones, all bulk glasses of Zr or Pd, give 9 and 15%, but are too few to judge by. The electrons' part has the resistivity's error. In five non-magnetic glasses the vibrations' part was 0.4 to 0.8 of what the measured total leaves after the Wiedemann–Franz law. Only room temperature was compared.", "total_at_300_k_w_per_m_k": 4.73, "electrons_part_at_300_k_w_per_m_k": 4.17, "their_lorenz_number_v2_per_k2": 2.46e-08, "vibrations_part_at_300_k_w_per_m_k": 0.55, "total_by_temperature_w_per_m_k": {"100 K": 1.83, "150 K": 2.58, "200 K": 3.3, "250 K": 4.02, "300 K": 4.73, "400 K": 6.15, "500 K": 7.6, "600 K": 9.07}}, "thermopower": {"method": "The same Kubo–Greenwood sums, in r²SCAN without spin, by our plane-wave PAW DFT code.", "known_error": "It isn't converged in the mesh or the broadening, and halving or doubling that flipped its sign in about a third of 270 alloys. In three papers' nine glasses, eight of them based on Ca or Ga, its sign was right, and its root-mean-square error was 4 µV/K, against 6 for guessing zero. It didn't follow their changes with composition.", "at_300_k_microvolt_per_k": 2.1, "its_standard_error_over_the_cells": 0.9, "at_other_broadenings_microvolt_per_k": {"0.05 eV": 2.9, "0.2 eV": 1.2}}, "density_of_states": {"method": "Our sums over the same levels, in r²SCAN without spin, by our plane-wave PAW DFT code, each broadened by exp(−x²/s²) with s = 0.15 eV, and counting both spins.", "known_error": "It wasn't checked against measurements. A measured Sommerfeld coefficient is larger than the bare one, by the electrons' coupling to vibrations and spins.", "at_the_fermi_level_per_ev_and_atom": 1.0, "bare_sommerfeld_coefficient_mj_per_k2_and_mole_of_atoms": 2.4, "by_depth_below_the_fermi_level_per_ev_and_atom": {"0.5 eV": 1.19, "1 eV": 1.21, "1.5 eV": 1.17, "2 eV": 1.03, "2.5 eV": 0.76, "3 eV": 0.34, "3.5 eV": 0.22, "4 eV": 0.13, "4.5 eV": 0.27, "5 eV": 0.57, "5.5 eV": 0.43, "6 eV": 0.06, "6.5 eV": 0.0, "7 eV": 0.0, "7.5 eV": 0.0, "8 eV": 0.0}}, "thermodynamics": {"method": "Our harmonic sums over the modes of cells 1 and 2, in r²SCAN without spin, by our plane-wave PAW DFT code, at constant volume and with no part for electrons or spins.", "known_error": "They weren't checked against measurements. They leave out anharmonicity, expansion, the glass transition and the configurational entropy.", "heat_capacity_j_per_g_k": {"100 K": 0.207, "150 K": 0.256, "200 K": 0.281, "250 K": 0.295, "300 K": 0.304, "400 K": 0.314, "500 K": 0.32, "600 K": 0.322}, "vibrational_entropy_at_300_k_j_per_k_and_mole_of_atoms": 34.3, "zero_point_energy_mev_per_atom": 33.5}, "notes_on_the_results": {"remarks": ["4 of the 6 melts showed Bragg peaks at first, and ended amorphous only when cooled again, faster."]}, "run_times": ["r²SCAN ground state and Kubo–Greenwood sums in our DFT code, 6 runs (100 atoms): 311 to 379 s each on 16 vCPUs (AMD EPYC).", "r²SCAN relaxation, perturbation theory and Allen–Feldman sums in our DFT code, 2 runs (100 atoms): 3,154 to 3,266 s each on 16 vCPUs (AMD EPYC)."]}